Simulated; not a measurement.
{"formula": "AgCoTe2", "space_group": "R-3m", "property": "relaxed structure and formation energy", "method": {"name": "r²SCAN+rVV10", "program": "dft", "known_error": "On compounds with a large volume per atom in our tests, it missed measured formation enthalpies by 0.06 eV per atom and volumes by 1.7% on average. Its competing phases and elements may have used any of our builds. Put on one zero, their energies agreed within 0.13 meV per atom in nine of ten, but about one magnetic run in fifty ended in another state."}, "notes": ["A learned potential took the relaxation's first steps, and DFT finished it. No distortion of lower symmetry was looked for, except any that an order of spins or orbitals brings, so the crystal may be unstable against one.", "The values with spin–orbit coupling rest on a further run, with no atom moved. All the others leave it out.", "The hull is built from a list of measured and predicted phases of these elements, in the same method. Most of those were relaxed by a learned potential and then loosely by DFT, which in a few left the potential's cell as it was.", "In our tests the cohesive energies of 22 transition metals missed by 0.4 eV per atom on average, and a compound carries its elements' errors in proportion.", "The states at the Fermi level are averaged over about 0.1 eV.", "Our list of phases has no other structure of this formula, so none was compared."], "structure": {"cell": {"a": 3.768, "c": 23.825}, "sites": [["Ag", "3a", 0, 0, 0], ["Co", "3b", 0, 0, 0.5], ["Te", "6c", 0, 0, 0.1116]], "relaxed_in": "r²SCAN+rVV10", "before_relaxation": {"source": "a calculated one from the Alexandria database", "space_group": "R-3m", "cell": {"a": 3.813, "c": 24.03}, "sites": [["Ag", "3a", 0, 0, 0], ["Co", "3b", 0, 0, 0.5], ["Te", "6c", 0, 0, 0.1127]]}}, "values": {"formation_energy_eV_per_atom": -0.01, "energy_above_hull_meV_per_atom": 134, "cohesive_energy_eV_per_atom": 3.3, "band_gap_eV": 0.0, "states_at_fermi_level_per_eV_per_atom": 0.38, "unenhanced_sommerfeld_coefficient_mJ_per_K2_per_mol_of_atoms": 0.89, "density_g_per_cm3": 7.18, "volume_Å3_per_atom": 24.41, "magnetic_order": "none", "formation_energy_with_spin_orbit_eV_per_atom": -0.005, "band_gap_with_spin_orbit_eV": 0.0, "states_at_fermi_level_with_spin_orbit_per_eV_per_atom": 0.35, "dimensions_of_bonding": 3, "is_polar": false, "nearest_neighbours_Å": {"Co–Te": 2.54, "Ag–Te": 2.66}, "neighbours": {"Ag": "2 Te at 2.66 Å (180° apart)", "Co": "6 Te at 2.54 Å [CoTe₆ octahedron, angles 84 to 96°]", "Te": "3 Co at 2.54 Å and 1 Ag at 2.66 Å"}, "shortest_distances_of_other_pairs_Å": {"Ag–Ag": 3.77, "Co–Co": 3.77}, "lowest_mixture_of_other_formulas": [{"formula": "CoTe2", "space_group": "Pnnm", "share_of_atoms": 0.75, "formation_energy_eV_per_atom": -0.192, "structure_is_from": "the Materials Project"}, {"formula": "Ag", "share_of_atoms": 0.25}], "energy_above_that_mixture_meV_per_atom": 134}, "notes_on_the_results": {"notes": ["Through its 6 Te, Co shares edges with 6 Co. That count leaves out Ag.", "The formation energy is relative to fcc Ag, ferromagnetic fcc Co (lower in r²SCAN+rVV10 than its usual form) and trigonal Te.", "No lower state came from starting with parallel or opposed spins. The first, coarse run had moments, which died in the relaxation."]}, "run_times": {"relaxation_and_ground_state": ["The learned potential PET-OMat, first guess at the structure, which DFT may not use (4 atoms): 8 s on 4 vCPUs (Intel Xeon).", "r²SCAN+rVV10 single point, 9 runs: from 6 s (4 atoms, 432 k-points, light settings) to 49 s (8 atoms, 196 k-points, spin-polarised, light settings) on 4 vCPUs (Intel Xeon), summing to 2.4 min.", "r²SCAN+rVV10 single point, 4 runs (8 atoms, 196 k-points, spin-polarised, light settings): 23 to 43 s each on 16 vCPUs (Intel Xeon), summing to 2.2 min.", "r²SCAN+rVV10 relaxation, 3 runs (4 atoms): from 10 s (400 k-points, spin-polarised, 5 steps) to 15 s (2,700 k-points, 4 steps) on 16 vCPUs (Intel Xeon), summing to 38 s.", "r²SCAN+rVV10 single point with band energies (4 atoms, 512 k-points, bands at 267 k-points): 18 s on 4 vCPUs (Intel Xeon).", "r²SCAN+rVV10 single point with density of states (4 atoms, 1,350 k-points): 19 s on 4 vCPUs (Intel Xeon).", "r²SCAN+rVV10+SOC single point with density of states (4 atoms, 1,350 k-points): 25 s on 16 vCPUs (Intel Xeon).", "Together these used 64 vCPU-minutes."]}}